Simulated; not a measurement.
{"reaction": "GeF4(PH3) → GeF4 + PH3", "what": "Loss of PH3 from tetrafluoro(phosphine)germanium as a neutral molecule, in the gas", "ligands": {"PH3": "phosphine"}, "about": "Each species is calculated as one uncharged molecule in vacuum, in its lowest form found, whatever its form in a real solid, liquid or vapour. Molecules are chosen to fill series, and some have never been made.", "series": ["Loss of PH3 from MF4(PH3) as a neutral molecule, in the gas", "Loss of L from GeF4L as a neutral molecule, in the gas"], "method": {"program": "The DFT code, in Gaussian basis sets, with all electrons and scalar relativity (X2C).", "structures": "Shapes, conformers and spins were searched with the learned potential OrbMol-v2. The lowest few of each spin were then relaxed in PBE0-D3(BJ), which also gave the harmonic vibrations. That used x2c-TZVPPall on C and H, and the energies' basis on other atoms.", "energies": "Single points on those structures, each with a search for lower electronic states, in x2c-TZVPPall (quadruple zeta from K on) with added diffuse functions, and with no counterpoise correction. Open shells are unrestricted, and so is a singlet where that lowers it. Each species has the spin that is lowest in ωB97M-V, which is the main method. ωB97M(2) is a double hybrid.", "CCSD(T)": "On restricted Hartree–Fock orbitals, in x2c-TZVPPall, plus MP2's change on going to x2c-QZVPPall with added diffuse functions. Hf to Hg instead have cc-pwCVTZ-PP and cc-pwCVQZ-PP, with core potentials. The valence is correlated, with any shells just under it, and the rest is frozen. It isn't extrapolated to a complete basis.", "thermal_terms": "An ideal gas at 1 bar, of rigid rotors with PBE0-D3(BJ)'s unscaled harmonic vibrations. The entropy of modes under about 100 cm⁻¹ is damped by Grimme's formula. Only one conformer counts, so entropies and free energies of floppy molecules are rough. All the methods share these terms, and the spin–orbit shift.", "charges_and_bond_orders": "Intrinsic charges and spin populations come from the DFT code's own form of intrinsic atomic orbitals, and bond orders are Wiberg–Mayer indices in similar orbitals.", "spin_orbit_coupling": "Only degenerate radicals' first-order lowering is counted, from their PBE0 orbitals, or for a free atom from the DFT code's built-in PBE atom."}, "check_against_measurements": "This reaction counts as unchecked, as the check had too few cases like it. On 25 measured binding enthalpies of neutral ligands (mostly CO on transition metals, and amines and ethers on group 13), ωB97M-V is off by a mean of 13 kJ/mol (12%), and misses the marks that were set beforehand.", "check_of_the_search": "Of 139 random reactions that were searched again, with 2.5 times the effort and other random starts, 0 of 263 species and 2 of 32 saddles came out over 4 kJ/mol lower. The largest fall in a barrier was 41 kJ/mol (13%). The reaction enthalpies moved by a mean of 0.1 kJ/mol (0.04%). That leaves out 1 whose repeat hadn't ended.", "products_less_reactants": {"enthalpy_at_298_K_kJ_per_mol": {"ωB97M-V": 7.9, "PBE0-D3(BJ)": 13.3, "r²SCAN-D4": 14.9, "ωB97M(2)": 5.7, "CCSD(T)": 0.8}, "agreement": "The 5 values leave its sign open, as at least one is within 4 kJ/mol of zero. They span 14 kJ/mol, or 178% of ωB97M-V's.", "its_parts_kJ_per_mol": {"ωB97M-V electronic energy": 14.1, "spin–orbit shift": 0.0, "PBE0-D3(BJ) zero-point energy": -6.1, "heating to 298 K": -0.1}, "PBE0-D3(BJ)_entropy_at_298_K_J_per_mol_K": 122, "ωB97M-V_Gibbs_energy_at_1_bar_kJ_per_mol": {"298 K": -28, "500 K": -55, "700 K": -80}, "D3(BJ)_dispersion's_part_of_PBE0's_value_kJ_per_mol": 7.6}, "the_broken_bond_in_PBE0-D3(BJ)": {"ligand": "PH3", "distances_Å": {"Ge–P": 2.717}, "bond_order": 0.35, "relaxed_force_constant_N_per_m": 13, "ligand's_intrinsic_charge_e": 0.24, "ligand's_Bader_charge_e": 0.18, "electronic_energy_to_part_the_unrelaxed_fragments_kJ_per_mol": 64, "their_relaxation_afterwards_kJ_per_mol": {"the rest": -40, "the ligand": -5}}, "ceilings_on_the_rate": {"method": "A rough ceiling, as no path was searched: the equilibrium constant, times the rate at which the two products would rejoin if every collision of hard spheres 5 Å across did so, and at most kT/h. A barrier to rejoining, a change of spin or the need to line up makes the real rate lower, perhaps by powers of ten. It's the forward rate alone, in the high-pressure limit, so a small molecule at a reactor's pressure can be far slower, and a surface far faster. The rates aren't checked against measurements, and an error of 10 kJ/mol changes one 8-fold at 300 °C. The methods share their entropies, whose error can be tenfold too, and isn't in the spread.", "200 °C": "In every method it's at the cap that kT/h sets, 10^13.0 per s, so the energies don't limit it.", "300 °C": "In every method it's at the cap that kT/h sets, 10^13.1 per s, so the energies don't limit it.", "400 °C": "In every method it's at the cap that kT/h sets, 10^13.1 per s, so the energies don't limit it."}, "species": [{"species": "GeF4(PH3)", "name": "tetrafluoro(phosphine)germanium", "formula": "H3F4GeP", "spin": "singlet", "starts_relaxed": {"by the learned potential": 32, "by DFT, until clearly higher": 4}, "in_PBE0-D3(BJ)": {"bonds_to_the_centre": [{"ligand": "F", "count": 4, "distances_Å": {"Ge–F": 1.711}, "bond_order": 0.66, "relaxed_force_constant_N_per_m": 404, "ligand's_intrinsic_charge_e": -0.53}, {"ligand": "PH3", "count": 1, "distances_Å": {"Ge–P": 2.717}, "bond_order": 0.35, "relaxed_force_constant_N_per_m": 13, "ligand's_intrinsic_charge_e": 0.24}], "angles_degrees": {"F–Ge–F": [100, 117], "F–Ge–P": [80, 180]}, "centre's_charge_e": {"intrinsic": 1.89, "Bader": 2.66}, "dipole_moment_D": 4.95, "highest_filled_level_eV": -9.11, "orbital_gap_eV": 7.58, "zero_point_energy_kJ_per_mol": 94.7, "entropy_at_298_K_J_per_mol_K": 392, "strongest_harmonic_infrared_bands_[cm⁻¹,km/mol]": [[287, 179], [735, 148], [750, 213], [980, 46], [2488, 21]], "atoms_Å": "Ge 0.000 0.000 0.000; F 1.518 -0.587 0.528; F -0.974 -1.067 -0.917; F -0.852 -0.025 1.478; F -0.107 1.667 -0.371; P 1.357 0.040 -2.353; H 0.694 0.486 -3.514; H 1.879 -1.167 -2.858; H 2.518 0.832 -2.455"}}, {"species": "GeF4", "name": "germanium tetrafluoride", "formula": "F4Ge", "spin": "singlet", "starts_relaxed": {"by the learned potential": 16, "by DFT, until clearly higher": 3}, "in_PBE0-D3(BJ)": {"bonds_to_the_centre": [{"ligand": "F", "count": 4, "distances_Å": {"Ge–F": 1.686}, "bond_order": 0.72, "relaxed_force_constant_N_per_m": 540, "ligand's_intrinsic_charge_e": -0.51}], "angles_degrees": {"F–Ge–F": [109]}, "centre's_charge_e": {"intrinsic": 2.05, "Bader": 2.73}, "dipole_moment_D": 0.0, "highest_filled_level_eV": -12.75, "orbital_gap_eV": 10.66, "zero_point_energy_kJ_per_mol": 25.7, "entropy_at_298_K_J_per_mol_K": 303, "strongest_harmonic_infrared_bands_[cm⁻¹,km/mol]": [[265, 124], [795, 334]], "atoms_Å": "Ge 0.000 0.000 0.000; F 1.228 -0.919 -0.701; F 0.504 1.603 0.133; F -0.352 -0.608 1.533; F -1.380 -0.076 -0.965"}}, {"species": "PH3", "name": "phosphine", "formula": "H3P", "smiles": "P", "spin": "singlet"}], "run_times": ["search over shapes, conformers and spins, with the learned potential OrbMol-v2, 3 runs (4 to 9 atoms): 8 to 56 s each on 4 vCPUs (AMD EPYC).", "PBE0-D3(BJ) relaxations and vibrations, in the DFT code, 3 runs (4 to 9 atoms): 8 to 551 s each on 4 vCPUs (AMD EPYC).", "single points in four functionals, with PBE0's charges and bond orders, in the DFT code, 3 runs (4 to 9 atoms): 8 to 89 s each on 4 vCPUs (AMD EPYC).", "CCSD(T) in a triple-zeta basis, and MP2 in a quadruple-zeta one, in the DFT code (9 atoms): 60 s on 16 vCPUs (Intel Xeon).", "CCSD(T) in a triple-zeta basis, and MP2 in a quadruple-zeta one, in the DFT code (5 atoms): 12 s on 8 vCPUs (AMD EPYC).", "CCSD(T) in a triple-zeta basis, and MP2 in a quadruple-zeta one, in the DFT code (4 atoms): 4 s on 4 vCPUs (AMD EPYC).", "PBE0-D3(BJ) single points of the two unrelaxed fragments, in the DFT code (5 atoms): 10 s on 4 vCPUs (AMD EPYC)."]}